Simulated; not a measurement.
{"formula": "La4NiTe3", "space_group": "Cmmm", "property": "electric field gradients and quadrupole couplings", "method": {"name": "r²SCAN+rVV10", "program": "our DFT code", "known_error": "In our tests on 74 crystals, 83 quadrupole couplings of various elements lay typically 10% from the measured ones, and within 25% four times in five, though small ones can be far off."}, "notes": ["The gradients are for atoms at rest. Vzz is the tensor's principal value of largest size. A coupling is the size of eQVzz/h, for the isotope's tabulated quadrupole moment Q (Stone, IAEA, INDC(NDS)-0833, 2021). A site's number counts its element's sites in the structure's order.", "Spin–orbit coupling is left out, which can move the gradients at and beside Te. In our tests it moved some heavy elements' by next to nothing, and Bi's in Bi₂Se₃ by over half.", "The gradient at Ni is less sure than the known error says. In our repeats of gradients over 0.3 × 10²¹ V/m² that passed our other checks, our DFT code's and VASP's sizes differed by over a quarter at 17 of 48 sites of Ni and 12 of 44 of Ir, against 4% of all others."], "caution": "Some of these results are doubtful; see the notes after them.", "values": {"sites": {"La1": {"Vzz_1e21_V_per_m2": -5.14, "asymmetry": 0.83, "Vzz_axis": "along b (towards a neighbouring Te)", "isotope": "139La", "quadrupole_coupling_size_MHz": 25.6, "highest_NQR_line_MHz": 5.08}, "La2": {"Vzz_1e21_V_per_m2": -2.57, "asymmetry": 0.27, "Vzz_axis": "along b (along its bonds to Ni and Te)", "isotope": "139La", "quadrupole_coupling_size_MHz": 12.8, "highest_NQR_line_MHz": 2.72}, "Ni": {"Vzz_1e21_V_per_m2": -8.59, "asymmetry": 0.39, "isotope": "61Ni", "quadrupole_coupling_size_MHz": 33.6, "highest_NQR_line_MHz": 17.2}, "Te1": {"Vzz_1e21_V_per_m2": 4.49, "asymmetry": 0.5}, "Te2": {"Vzz_1e21_V_per_m2": 1.33, "asymmetry": 0.91}}}, "structure": {"cell": {"a": 9.208, "b": 12.888, "c": 4.322}, "sites": [["La", "4g", 0.2902, 0, 0], ["La", "4j", 0, 0.2556, 0.5], ["Ni", "2c", 0.5, 0, 0.5], ["Te", "2d", 0, 0, 0.5], ["Te", "4e", 0.25, 0.25, 0]], "relaxed_in": "r²SCAN+rVV10", "starting_structure": "a guess, made by putting other elements into a known structure and scaling its cell"}, "ground_state": {"method": "r²SCAN+rVV10", "program": "our DFT code", "energy_above_hull_meV_per_atom": 66, "magnetic_order": "none"}, "notes_on_the_results": {"notes": ["At Ni, Te1 and Te2, a coarser mesh of k-points may change the gradient by up to a quarter, or by 0.04 × 10²¹ V/m² where it is small.", "Where the asymmetry is near 1, Vzz's sign and axis say little."]}, "run_times": {"this_property": ["Our DFT code, r²SCAN+rVV10 single point with electric field gradients, 2 runs (8 atoms): 21 s (768 k-points) and 38 s (1,620 k-points) on 16 vCPUs (AMD EPYC)."]}}